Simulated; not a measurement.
{"formula": "Fe3O2F4", "space_group": "Pm", "property": "orbital make-up of the electronic states", "method": {"name": "r²SCAN+U (U = 2.5 eV on Fe), with Löwdin's projections of the states", "program": "our DFT code", "known_error": "In our tests on eleven compounds of Cr to Ni, VASP's U, which acts on other orbitals than our DFT code's, gave the d states 1 to 9 points more of the valence edge, in one made the lowest empty state another band's, and moved the d states' centre up by up to 0.4 eV and the anion's p down by up to 0.6 in the five where those were compared, while another choice of orbitals often changes a share by 10 to 60% of itself."}, "notes": ["Our DFT code projects the states on free atoms' orbitals, made orthogonal by Löwdin's method, and our own script averages over energy, so counts and shares are approximate.", "A shell's centre is the mean energy of the middle 80% of its filled states, over all its element's atoms, and its marks are the means around their 10% and 90% points. Its count includes its share of the bonds, so a formally empty shell has one too.", "What a shell has below the lowest energy that is counted, as in the 2s bands of N, O and F, is left out, so its count can be short.", "Energies are from the valence-band top, and states are counted down to −12 eV. A shell may have gaps between its marks, so its centre is a mean and needn't be a level. Weight in a distant band can pull a mark far out, and the centre too.", "The U lowers the filled states of the shell that it acts on and raises the empty ones, so these figures depend on its size.", "The shares of the highest filled and the lowest empty state are means over any states that are degenerate with them. Those within 0.3 eV can differ, since a flatter band nearby can outweigh that state.", "The rest of the states lies in shells that aren't named, such as most elements' outer s, or in no orbital, as between the atoms. Most metals' empty p shells aren't projected on, so their neighbours' counts and shares take in part of that weight.", "The remaining notes are on the crystal's structure and ground state.", "In our tests on five chlorides and bromides, the gap in r²SCAN with a U was up to 1.5 eV too narrow. We have tested no fluoride, whose gap may be several eV too narrow.", "r²SCAN+U can choose the wrong magnetic order, or give one to a crystal that really has none."], "caution": "The crystal's structure or ground state is in some doubt; see the notes after the results.", "structure": {"cell": {"a": 4.668, "b": 9.373, "c": 4.689, "beta": 90.69}, "sites": [["Fe", "1a", 0, 0, 0], ["Fe", "1b", 0.4565, 0.5, 0.5021], ["Fe", "2c", 0.0063, 0.3244, 0.9533], ["Fe", "2c", 0.4479, 0.1772, 0.456], ["O", "2c", 0.1779, 0.1562, 0.1704], ["O", "2c", 0.2944, 0.3332, 0.6604], ["F", "1a", 0.2802, 0, 0.6658], ["F", "1a", 0.6695, 0, 0.2729], ["F", "1b", 0.1968, 0.5, 0.1698], ["F", "1b", 0.7897, 0.5, 0.762], ["F", "2c", 0.6832, 0.3344, 0.2668], ["F", "2c", 0.7708, 0.1493, 0.7549]], "relaxed_in": "r²SCAN+U (U = 2.5 eV on Fe)", "starting_structure": "a calculated one from the Materials Project"}, "values": {"filled_shells": {"Fe 3d": {"electrons_per_atom": 5.8, "centre_eV": -5.78, "lower_mark_eV": -8.6, "upper_mark_eV": -1.6}, "O 2p": {"electrons_per_atom": 5.2, "centre_eV": -3.79, "lower_mark_eV": -7.0, "upper_mark_eV": -2.0}, "F 2p": {"electrons_per_atom": 5.7, "centre_eV": -5.81, "lower_mark_eV": -7.9, "upper_mark_eV": -4.0}}, "shares_within_0.3_eV_of_the_valence_band_top_percent": {"Fe 3d": 94, "F 2p": 3, "O 2p": 2, "the rest": 1}, "shares_within_0.3_eV_of_the_conduction_band_bottom_percent": {"Fe 3d": 92, "O 2p": 4, "F 2p": 3, "the rest": 1}, "shares_of_the_highest_filled_state_percent": {"Fe 3d": 93, "F 2p": 3, "O 2p": 3, "the rest": 1}, "shares_of_the_lowest_empty_state_percent": {"Fe 3d": 93, "O 2p": 2, "F 2p": 1, "the rest": 3}, "other_spins_edge_below_the_valence_band_top_eV": 0.98, "other_spins_edge_above_the_conduction_band_bottom_eV": 0.31, "top_and_bottom_have_opposite_spins": true}, "ground_state": {"method": "r²SCAN+U", "program": "our DFT code", "energy_above_hull_meV_per_atom": 40, "magnetic_order": "ferrimagnetic"}, "notes_on_the_results": {"notes": ["The remaining notes are on the crystal's structure and ground state.", "The electrons with a U may settle in several states, and this is the lowest that a search found in this cell."]}, "run_times": {"this_property": ["Our DFT code, r²SCAN+U single point with density of states (18 atoms, 108 k-points, 864-point k-mesh for the density of states, spin-polarised): 1.7 min on 16 vCPUs (AMD EPYC)."]}}